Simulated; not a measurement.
{"formula": "YCuSnS3", "space_group": "Ama2", "property": "spin–orbit splittings at the band edges", "method": {"name": "r²SCAN with spin–orbit coupling", "program": "dft", "known_error": "In our tests on 11 semiconductors with no atom heavier than tellurium, r²SCAN's split-off energies were typically 5% under the measured ones (in Carrier and Wei, arXiv:cond-mat/0403409), while its gaps are usually too narrow, and its spin splittings have had only one test against measurement (Sakano et al., arXiv:1205.3005)."}, "notes": ["The bands, and so the gap, were made self-consistent with spin–orbit coupling, with no atom moved.", "Coordinates of k are in the reciprocal axes of the conventional cell.", "The remaining notes are on the crystal's structure and ground state.", "r²SCAN puts Cu's and Ag's filled d levels too high, so such a compound's gap is typically 0.6 to 1.1 eV too narrow, and can close."], "structure": {"cell": {"a": 10.291, "b": 12.866, "c": 4.001}, "sites": [["Y", "4a", 0, 0, 0], ["Cu", "4b", 0.25, 0.0261, 0.4711], ["Sn", "4b", 0.25, 0.2435, 0.8345], ["S", "4b", 0.25, 0.4235, 0.4895], ["S", "8c", 0.0695, 0.1345, 0.5022]], "relaxed_in": "r²SCAN", "starting_structure": "a calculated one from the Alexandria database"}, "values": {"r²SCAN_gap_without_the_coupling_eV": 1.55, "r²SCAN_gap_with_the_coupling_eV": 1.54, "valence_top_at": "Γ", "conduction_bottom_at": "near k = (0.08, 1, 0)", "valence_spin_splitting_meV": 0, "valence_spin_splitting_coefficient_α_eV_Å": 0.14, "conduction_spin_splitting_meV": 13, "conduction_spin_splitting_coefficient_α_eV_Å": 0.13}, "ground_state": {"method": "r²SCAN", "program": "dft", "energy_above_hull_meV_per_atom": 28, "magnetic_order": "none"}, "notes_on_the_results": {"notes": ["Without the coupling, the valence edge at Γ has three levels within 259 meV. With it, the second pair of levels there lies 248 meV lower than the first, and the third 264 meV lower. The closest fit to one threefold level has a split-off energy of 18 meV. That doesn't count as a value, since unrelated levels can fit so small an energy by chance.", "Without the coupling, the conduction edge isn't a threefold level that lies clear of the other bands, so it gets no split-off energy.", "Spins at the valence edge: the band's two branches lie within 1 meV of each other. Near Γ they part by 2αk, with a linear coefficient α of 0.14 eV Å along [0 1 0], under 0.05 along [1 0 0], and next to nothing at right angles to both. The spins keep mostly to one axis, along [1 0 0]. Their component along it makes up 92% of their squared length, with each direction of k weighted by its splitting squared. Rashba's pattern makes up 77% of the spins' squared length, with the same weights.", "Spins at the conduction edge: the band's two branches lie 13 meV apart. The edge lies 0.051 Å⁻¹ from the zone-boundary point k = (0, 1, 0), where time reversal makes them meet, and 2.2 meV lower than the band there. Near that point they part by 2αk, with a linear coefficient α of 0.13 eV Å along [1 0 0] and next to nothing across it. The spins keep mostly to one axis, along [0 1 0]. Their component along it makes up 100% of their squared length, with each direction of k weighted by its splitting squared. Rashba's pattern makes up 48% of the spins' squared length, with the same weights."]}, "run_times": {"this_property": ["r²SCAN+SOC single point with band energies (12 atoms, 48 k-points, with a search for the band edges over many further k-points): 37 s on 16 vCPUs (AMD EPYC)."]}}